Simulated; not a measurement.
{"formula": "MoO3", "space_group": "Pc", "property": "spin–orbit splittings at the band edges", "method": {"name": "r²SCAN with spin–orbit coupling", "program": "dft", "known_error": "In our tests on 11 semiconductors with no atom heavier than tellurium, r²SCAN's split-off energies were typically 5% under the measured ones (in Carrier and Wei, arXiv:cond-mat/0403409), while its gaps are usually too narrow, and its spin splittings have had only one test against measurement (Sakano et al., arXiv:1205.3005)."}, "notes": ["The bands, and so the gap, were made self-consistent with spin–orbit coupling, with no atom moved.", "Coordinates of k are in the reciprocal axes of the conventional cell.", "The remaining notes are on the crystal's structure and ground state.", "The gap in r²SCAN+rVV10 is typically 20 to 30% too narrow, by our tests."], "caution": "The crystal's structure or ground state is in some doubt; see the notes after the results.", "structure": {"cell": {"a": 7.474, "b": 5.168, "c": 5.364, "beta": 90.73}, "sites": [["Mo", "2a", 0, 0.2684, 0], ["Mo", "2a", 0.4997, 0.2498, 0.0074], ["O", "2a", 0.0689, 0.452, 0.6666], ["O", "2a", -0.018, 0.0423, 0.2409], ["O", "2a", 0.2742, 0.1612, -0.0282], ["O", "2a", 0.5693, -0.0465, 0.7526], ["O", "2a", 0.4804, 0.548, 1.1624], ["O", "2a", 0.7732, 0.3379, 0.942]], "relaxed_in": "r²SCAN+rVV10", "starting_structure": "a calculated one from the Alexandria database"}, "values": {"r²SCAN_gap_without_the_coupling_eV": 2.73, "r²SCAN_gap_with_the_coupling_eV": 2.67, "valence_top_at": "Γ", "conduction_bottom_at": "near k = (0.33, 0.33, 0)", "valence_spin_splitting_meV": 0, "valence_spin_splitting_coefficient_α_eV_Å": "under 0.05", "conduction_spin_splitting_meV": 92}, "measured": ["Measured on MoO3 (Pnma): band gap 2.8 eV (powder, diffuse reflectance).", "Measured on MoO3 (Pnma): band gap 2.9 eV (direct).", "Measured on MoO3 (α): band gap 3.0 eV (approximate, reported values vary from 2.7 to 3.2 eV)."], "ground_state": {"method": "r²SCAN+rVV10", "program": "dft", "energy_above_hull_meV_per_atom": 17, "magnetic_order": "none"}, "notes_on_the_results": {"notes": ["Without the coupling, neither edge is a threefold level that lies clear of the other bands, so no split-off energy is given.", "Spins at the valence edge: the band's two branches lie within 1 meV of each other. Near Γ they have no splitting that is linear in k, or one with a coefficient under 0.05 eV Å. The fit gives about 0.027, which is too small to be resolved here.", "Spins at the conduction edge: the band's two branches lie 92 meV apart. The edge is a valley away from the k-points at which time reversal makes them meet, so it has no linear coefficient. Of such points the band comes nearest to the edge at the zone-boundary point k = (0.5, 0.5, 0), 73 meV higher, near which its branches part by 2αk, with α of 0.25 eV Å across [1 0 −1] and next to nothing along it.", "The remaining notes are on the crystal's structure and ground state.", "The crystal's relaxation moved far from the starting structure.", "The crystal's strongest bonds, judged by their lengths, formed layers before its relaxation, and now form a three-dimensional network.", "The crystal lies 17 meV per atom above another structure of this formula, in space group P2_1/c."]}, "run_times": {"this_property": ["r²SCAN single point (16 atoms, 48 k-points): 11 s on 4 vCPUs (AMD EPYC).", "r²SCAN single point (16 atoms, 200 k-points): 14 s on 16 vCPUs (AMD EPYC).", "r²SCAN single point with band energies, 2 runs (16 atoms, 48 k-points): 10 s (bands at 81 k-points) and 15 s (bands at 103 k-points) on 16 vCPUs (AMD EPYC).", "r²SCAN single point with band energies (16 atoms, 48 k-points, bands at 15 k-points): 16 s on 4 vCPUs (AMD EPYC).", "r²SCAN+SOC single point with band energies (16 atoms, 48 k-points, with a search for the band edges over many further k-points): 51 s on 16 vCPUs (AMD EPYC).", "Together these used 26 vCPU-minutes."]}}